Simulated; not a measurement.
{"defect": "Zn in place of Hf", "place": "2.5 Å into the amorphous HfO₂ from interface 2, amorphous In₃GaZn₂O₈ over amorphous HfO₂", "stack": "amorphous HfO₂ on amorphous In₃GaZn₂O₈", "series": ["Zn on the Hf site of amorphous HfO₂ in a stack of amorphous HfO₂ on amorphous In₃GaZn₂O₈, by its depth at interface 2, amorphous In₃GaZn₂O₈ over amorphous HfO₂"], "model": "The clean cell has 260 atoms and is 11.0 × 11.0 Å in the plane. It repeats 14 Å of amorphous In₃GaZn₂O₈ and 12 Å of amorphous HfO₂, with no vacuum. The periodic stack has 14 Å of amorphous In₃GaZn₂O₈ and 12 Å of amorphous HfO₂, with two abrupt interfaces and no hydrogen. Both glasses were melted and quenched together, with walls to keep their cations from mixing, on the learned potential NEP89, and then annealed on the learned potential PET-MAD, while a restraint kept the layers from polarising along the normal. This one was chosen from 8 that r²SCAN relaxed, by their energies, gaps, built-in fields and odd coordinations. It was quenched as InGaZnO₄, and In then replaced half of the Ga, evenly in depth and on the sites with more neighbours. r²SCAN aged it by keeping whichever of 812 local disturbances lowered it, and relaxed its atoms and its period at a fixed area. The glass rearranged on that replacement, with atoms moving by up to 2.3 Å, so a site may have other neighbours than in the InGaZnO₄ stack. The disorder of so small a cell leaves a built-in field of about 0.4 V/nm in the amorphous In₃GaZn₂O₈, in r²SCAN. It is one model of many possible local structures.", "method": "Plane-wave PAW DFT in our DFT code, with waves that fade out about a cutoff of 510 eV and end at 561, the one k-point (¼, ¼, ¼) and 0.01 eV of Gaussian smearing. The meta-GGA r²SCAN and the screened hybrid HSE06 each relaxed all the atoms, at a fixed lattice. The learned potential PET-MAD, which knows no charge, relaxed 44 starts near this site and proposed 13 forms. Rough neutral single points, and then the relaxed states' orbitals, suggested which charges could be stable with the Fermi level between about -0.2 and 3.9 eV on HSE06's scale below. No charge past ±4 was tried, nor past ±2 in a cell that differs from the clean one only by an O atom or an added H. r²SCAN relaxed the likeliest forms, and some that were built by rule, with the charge +4, +3, +2, +1, 0, −1 or −2. In each charge that it held, it also relaxed any new form among the lowest two that another learned potential found from those forms and 32 or more distortions. That search had two rounds, whose starts and forms are counted together, repeats included. The second had more and other distortions, and handed up to twice as many forms to r²SCAN. HSE06 relaxed the lowest of them and further starts, with the charge 0, −1 or −2. Each charge's lowest state was then solved again, in every functional, with a free spin and a search for lower electronic states. A charge counts only if it stays at the defect. Its periodic images are removed by this study's own solution of Komsa and Pasquarello's model, with a Gaussian charge and a fitted dipole between layers of calculated permittivity, lined up at the far atoms. As a check, HSE06 relaxed each state again in a cell of twice the area, without that search. A layer's band edges are calculated apart, in the same functional on a k-mesh, and lined up by the potential at its inner atoms. They are the bulk material's, and lack a thin layer's confinement, though a monolayer's are those of the lone sheet. A crystal's have r²SCAN's shift from spin–orbit coupling, which nothing else has, and a glass's lie in the tails of its bands. No energy has vibrations or temperature.", "known_errors": "Against 10 measured levels of dangling bonds at Si and SiC under SiO₂, HSE06 was 0.58 eV off on average (28% of the gap). That failed our check, as it did no better between like cases than predicting no change. On Si its +1/0 levels were on average 0.31 eV too low (28%), and its 0/−1 levels 0.13 eV too high (12%). On SiC those of a C adatom over a second-layer C, which may not be the measured centre, were 2.01 eV too high (62%). Against 46 measured levels of main-group defects in bulk crystals, placed in the middle of such stacks' channels, HSE06 gave a value for 43, and was 0.13 eV off on average (7% of the gap). That missed our marks, but beat predicting no change between like cases. Against 24 measured levels of transition metals placed likewise, HSE06 was 0.18 eV off on average (13% of the gap). That passed our check. Against 9 measured levels in insulators, which are less surely assigned, HSE06 gave a value for 7, and was 0.54 eV off on average (8% of the insulator's calculated gap), mostly too low. That missed our marks, but beat predicting no change between like cases. Against 36 measured valence offsets at insulators, HSE06 was 0.73 eV off on average (36% of their size), mostly too low. That missed our marks, but beat predicting no change between like cases. HSE06's isotropic hyperfine couplings were a median of 22% from 9 measured ones. That missed our marks, but beat predicting no change between like cases. A 4×4 k-mesh moved r²SCAN's formation energies of seven defects by up to 0.03 eV (about 1%) in a stack on Si that is 12 Å wide, and a Si vacancy's by 0.18 eV (about 5%) in one of 11 Å. The search for forms had one round unless the method says two, and it can miss a lower one, above all in a glass. After one round, a harder search put some charge over 0.1 eV lower in r²SCAN in 18 of 70 random defects, by 0.55 eV on average (19% of those formation energies) and up to 1.3. After two, a third round did so in 8 of 50 others, by 0.47 eV on average (23% of those formation energies) and up to 1.0. A state with fewer than two unpaired electrons had our DFT code's light search for lower electronic states, and its standard one lowered none of 180 such states. In 139 defects, VASP's r²SCAN levels on the same structures differed by 0.02 eV on average (0.8% of the first layer's HSE06 gap).", "notes": ["In HSE06 these atoms have left their sites in the clean stack, by up to 1.5 Å: in charge 0, O225. The energies and levels of such a charge include that rearrangement.", "In HSE06's charge 0 the stack's own anions have bonded to each other (O204–O225), which takes two holes. A level that makes such a bond may be the stack's own, and the search reaches it beside only some defects.", "The defect may have further levels in its own layer's wider gap, since a charge whose orbital lies in the bands of amorphous In₃GaZn₂O₈ can't be kept on it here.", "In HSE06 the valence band of amorphous HfO₂ reaches into the gap of amorphous In₃GaZn₂O₈, to 0.06 eV, so a level or a Fermi level under that lies in that band."], "conventions": "Edges, levels and orbitals count from each functional's own valence edge of amorphous In₃GaZn₂O₈, where that layer comes nearest to the defect. A formation energy has the Fermi level there, and exchanges atoms with hcp Zn and hcp Hf. A solid element has its r²SCAN structure, a dense k-mesh, and no spin unless it's Cr, Mn, Fe, Co or Ni. A hybrid's energy for a metal is a doubtful zero, as the program often warned there of an unstable state, and its search lowered Co and Ni by 0.1 to 0.3 eV an atom. Atoms keep their numbers in the clean stack. The near atoms' places count from the defect's centre, with z across the layers. Each is at its periodic image nearest that, so a bond may cross the cell's edge. An IAO charge is an atom's charge in our DFT code's intrinsic atomic orbitals. A distortion includes any shift of whole layers against each other, which so small a cell can exaggerate.", "the_site_in_the_clean_stack_in_HSE06": {"atoms": [{"atom": "Hf145", "bonds_angstrom": ["O 2.048", "O 2.054", "O 2.093", "O 2.121", "O 2.169", "O 2.203", "O 2.580"], "iao_charge": 1.57}]}, "band_edges_eV": {"HSE06": {"amorphous In₃GaZn₂O₈": {"valence": 0.0, "conduction": 2.26}, "amorphous HfO₂": {"valence": 0.06, "conduction": 5.62}}, "HISS": {"amorphous In₃GaZn₂O₈": {"valence": 0.0, "conduction": 3.19}, "amorphous HfO₂": {"valence": 0.06, "conduction": 6.41}}, "TASK": {"amorphous In₃GaZn₂O₈": {"valence": 0.0, "conduction": 2.07}, "amorphous HfO₂": {"valence": -0.12, "conduction": 5.2}}, "r²SCAN": {"amorphous In₃GaZn₂O₈": {"valence": 0.0, "conduction": 1.18}, "amorphous HfO₂": {"valence": -0.04, "conduction": 4.4}}}, "lowest held charges as the Fermi level rises through the gap of amorphous In₃GaZn₂O₈": {"HSE06": ["0", "−2"], "HISS": ["0", "−2"], "TASK": ["0", "−2"], "r²SCAN": ["0", "−2"]}, "charge_transition_levels": [{"charges": "0/−1", "eV": {"HSE06": 2.13, "HISS": 2.79, "TASK": 0.83, "r²SCAN": 0.88}, "against amorphous In₃GaZn₂O₈": {"in the gap": ["HSE06", "HISS", "TASK", "r²SCAN"]}, "in_HSE06": {"both_charges_can_be_the_lowest": false, "note": "The two charges differ in their bonds, so the distortion and any relaxation energy include that rebonding, which may have a barrier.", "from the edges of amorphous In₃GaZn₂O₈, eV": {"over_valence": 2.13, "under_conduction": 0.13}, "from the edges of amorphous HfO₂, eV": {"over_valence": 2.07, "under_conduction": 3.48}, "eV in a cell of twice the area": 2.16}}, {"charges": "0/−2", "eV": {"HSE06": 1.58, "HISS": 2.1, "TASK": 0.52, "r²SCAN": 0.61}, "against amorphous In₃GaZn₂O₈": {"in the gap": ["HSE06", "HISS", "TASK", "r²SCAN"]}, "in_HSE06": {"both_charges_can_be_the_lowest": true, "mass_weighted_distortion_angstrom_root_u": 13.1, "note": "The two charges differ in their bonds, so the distortion and any relaxation energy include that rebonding, which may have a barrier.", "from the edges of amorphous In₃GaZn₂O₈, eV": {"over_valence": 1.58, "under_conduction": 0.68}, "from the edges of amorphous HfO₂, eV": {"over_valence": 1.52, "under_conduction": 4.04}, "eV in a cell of twice the area": 1.62}}, {"charges": "−1/−2", "eV": {"HSE06": 1.03, "HISS": 1.4, "TASK": 0.21, "r²SCAN": 0.34}, "against amorphous In₃GaZn₂O₈": {"in the gap": ["HSE06", "HISS", "TASK", "r²SCAN"]}, "in_HSE06": {"both_charges_can_be_the_lowest": false, "mass_weighted_distortion_angstrom_root_u": 5.1, "from the edges of amorphous In₃GaZn₂O₈, eV": {"over_valence": 1.03, "under_conduction": 1.24}, "from the edges of amorphous HfO₂, eV": {"over_valence": 0.96, "under_conduction": 4.59}, "at the fixed atoms of charge −1": {"vertical_level_eV": 2.4, "relaxation_energy_eV": 1.37}, "eV in a cell of twice the area": 1.08}}], "U = E(q+1) + E(q−1) − 2E(q), in eV, by q": {"−1": {"HSE06": -1.11, "HISS": -1.39, "TASK": -0.62, "r²SCAN": -0.54}}, "charge_states": [{"charge": "0", "formation_energy_eV": {"HSE06": 9.34, "HISS": 9.79, "r²SCAN": 9.6}, "in_HSE06": {"net_spin_moment_mu_B": 0, "atoms": [{"atom": "Zn261", "bonds_angstrom": {"O258": 1.952, "O184": 1.961, "O224": 2.045, "O225": 2.148, "O219": 2.29}, "iao_charge": 1.52}, {"atom": "Ga7", "bonds_angstrom": {"O74": 1.802, "O107": 1.832, "O133": 1.84, "O181": 1.847}, "bond_angles_degrees": [91.3, 97.9, 110.8, 111.4, 112.5, 132.9], "iao_charge": 1.06, "iao_charge_in_the_clean_stack": 1.05}, {"atom": "O225", "bonds_angstrom": {"O204": 1.446, "Zn261": 2.148, "In39": 2.226}, "bond_angles_degrees": [104.4, 110.2, 145.0], "iao_charge": -0.55, "iao_charge_in_the_clean_stack": -0.8}, {"atom": "In36", "bonds_angstrom": {"O220": 2.009, "O69": 2.083, "O102": 2.169, "O240": 2.263, "O222": 2.339}, "iao_charge": 1.18, "iao_charge_in_the_clean_stack": 1.18}, {"atom": "O181", "bonds_angstrom": {"Ga7": 1.847, "In27": 2.114, "In39": 2.13, "Hf150": 2.641}, "bond_angles_degrees": [88.7, 95.4, 96.3, 112.0, 117.2, 129.8], "iao_charge": -0.82, "iao_charge_in_the_clean_stack": -0.81}, {"atom": "Zn53", "bonds_angstrom": {"O110": 1.895, "O94": 1.936, "O204": 1.945, "O67": 1.982}, "bond_angles_degrees": [88.2, 105.8, 106.3, 109.4, 112.8, 128.9], "iao_charge": 1.51, "iao_charge_in_the_clean_stack": 1.51}, {"atom": "O99", "bonds_angstrom": {"Zn46": 1.891, "Hf148": 1.99, "Zn49": 2.073}, "bond_angles_degrees": [81.1, 121.7, 139.0], "iao_charge": -1.11, "iao_charge_in_the_clean_stack": -1.1}, {"atom": "Hf150", "bonds_angstrom": {"O258": 2.042, "O100": 2.062, "O61": 2.073, "O108": 2.117, "O74": 2.165, "O207": 2.24, "O181": 2.641}, "iao_charge": 1.57, "iao_charge_in_the_clean_stack": 1.57}], "new_bonds_angstrom": {"In36–O222": 2.34, "Zn49–O99": 2.07, "Zn53–O67": 1.98, "Hf150–O181": 2.64, "O184–Zn261": 1.96, "O204–O225": 1.45, "O219–Zn261": 2.29, "O224–Zn261": 2.05, "O225–Zn261": 2.15, "O258–Zn261": 1.95}, "broken_bonds_angstrom": {"Ga7–O225": 3.37, "In36–O181": 3.36, "Zn53–O99": 2.75, "Hf150–O225": 3.55}, "largest_move_of_a_host_atom_angstrom": {"within 5 Å": 1.55, "beyond": 0.56}, "included_correction_for_periodic_images_eV": -0.02, "near_atoms_angstrom": {"Zn261": [0.0, 0.0, 0.0], "O258": [1.49, -1.23, -0.28], "O184": [-1.13, 1.12, -1.14], "O224": [0.98, 1.68, 0.63], "O225": [-0.83, -1.08, 1.66], "O219": [-1.13, -1.73, -0.98], "O204": [-2.26, -0.89, 1.53], "O67": [-1.63, 2.17, 1.3], "Hf158": [1.42, -2.16, -2.09], "Hf166": [-2.44, -0.8, -2.19], "O107": [0.53, 0.97, 3.28], "Hf152": [0.12, 2.77, 2.09], "O223": [1.57, -0.31, -3.13], "Hf162": [-2.33, -2.64, 0.42], "Hf157": [2.43, 2.58, -0.41], "Hf141": [-2.69, 2.33, -0.5], "Hf150": [2.38, -2.47, 1.07], "O74": [3.1, -0.57, 1.82], "Zn53": [-2.91, 0.87, 2.06], "Ga7": [2.01, -0.1, 3.18], "O61": [0.78, -3.57, 1.8], "In39": [-0.39, -2.5, 3.32], "O100": [1.9, -3.74, -0.48], "O181": [1.63, -1.88, 3.54], "O94": [-4.21, 1.49, 0.77], "O110": [-2.89, 1.13, 3.94], "O108": [4.4, -2.45, 0.43], "Hf148": [4.95, 0.11, 1.37], "O102": [-0.63, -1.07, 5.29], "O133": [2.98, 0.66, 4.55], "O99": [-4.9, -0.96, 2.59], "O207": [3.43, -4.07, 2.25], "Zn49": [-4.2, -0.19, 4.39], "In27": [2.82, -3.36, 4.47], "O222": [0.62, 1.59, 6.14], "Zn46": [-5.01, -2.53, 3.65], "In36": [1.04, -0.66, 6.61], "O240": [1.73, -2.82, 6.56], "O69": [2.96, -0.31, 7.35], "O220": [-0.13, -0.56, 8.23]}}, "change of HSE06's formation energy in a cell of twice the area, eV": 0.01, "higher_forms_without_the_electronic_search": {"r²SCAN": [{"eV_higher": 0.28, "net_spin_moment_mu_B": 0, "new_bonds_angstrom": {"In39–O204": 2.16, "Zn50–O125": 2.15, "Zn53–O67": 2.0, "O99–Hf162": 2.17, "Hf162–O225": 2.15, "O184–Zn261": 1.94, "O219–O225": 1.49, "O224–Zn261": 1.93, "O225–Zn261": 2.05, "O258–Zn261": 1.94}, "broken_bonds_angstrom": {"Ga7–O225": 4.82, "Ga10–O107": 2.69, "In32–O233": 2.9, "In39–O225": 3.65, "Zn53–O99": 2.83, "Hf150–O225": 3.8, "Hf162–O219": 3.16}}, {"eV_higher": 0.37, "net_spin_moment_mu_B": 0, "new_bonds_angstrom": {"In36–O222": 2.27, "Zn49–O99": 2.25, "Zn53–O67": 2.08, "Zn53–O225": 2.3, "Hf150–O181": 2.45, "O184–Zn261": 1.94, "O204–O225": 1.49, "O204–Zn261": 2.15, "O224–Zn261": 2.03, "O258–Zn261": 1.94}, "broken_bonds_angstrom": {"Ga7–O225": 3.36, "In36–O181": 3.49, "Hf150–O225": 4.22}}, {"eV_higher": 0.64, "net_spin_moment_mu_B": 0, "new_bonds_angstrom": {"In36–O222": 2.29, "Zn49–O99": 2.11, "Zn53–O67": 2.04, "Hf150–O181": 2.5, "Hf162–O225": 2.11, "O184–Zn261": 1.97, "O204–O225": 1.45, "O204–Zn261": 2.01, "O219–Zn261": 2.2, "O224–Zn261": 2.03, "O258–Zn261": 1.96}, "broken_bonds_angstrom": {"Ga7–O225": 4.04, "In36–O181": 3.42, "Zn53–O99": 2.8, "Hf150–O225": 4.11, "Hf162–O204": 3.03}}]}}, {"charge": "−1", "formation_energy_eV": {"HSE06": 11.47, "HISS": 12.58, "r²SCAN": 10.48}, "in_HSE06": {"net_spin_moment_mu_B": 1, "atoms": [{"atom": "Zn261", "bonds_angstrom": {"O224": 2.021, "O258": 2.032, "O204": 2.087, "O184": 2.122, "O225": 2.231}, "iao_charge": 1.54}, {"atom": "O219", "bonds_angstrom": {"Hf166": 2.104, "Hf162": 2.128, "Hf158": 2.801}, "bond_angles_degrees": [99.9, 116.2, 140.6], "iao_charge": -0.62, "iao_charge_in_the_clean_stack": -0.8}, {"atom": "O204", "bonds_angstrom": {"Zn53": 1.956, "Hf162": 2.03, "Zn261": 2.087}, "bond_angles_degrees": [114.3, 119.5, 126.0], "iao_charge": -0.91, "iao_charge_in_the_clean_stack": -0.92}], "new_bonds_angstrom": {"Zn49–O99": 2.27, "O184–Zn261": 2.12, "O204–Zn261": 2.09, "O224–Zn261": 2.02, "O225–Zn261": 2.23, "O258–Zn261": 2.03}, "largest_move_of_a_host_atom_angstrom": {"within 5 Å": 0.35, "beyond": 0.46}, "hirshfeld_spins": {"O219": 0.55, "O204": 0.35}, "hyperfine_couplings_MHz": [{"atom": "O219", "isotope": "O-17", "isotropic": -43.1, "principal_values": [-230.9, 50.4, 51.2]}, {"atom": "O204", "isotope": "O-17", "isotropic": -54.4, "principal_values": [-175.3, 5.7, 6.6]}, {"atom": "O194", "isotope": "O-17", "isotropic": -12.2, "principal_values": [-24.9, -5.9, -5.8]}, {"atom": "Zn261", "isotope": "Zn-67", "isotropic": -20.8, "principal_values": [-22.7, -20.7, -18.9]}], "localised_orbitals": [{"eV": 2.07, "spin": "down", "filling": 0.0, "share_on_the_near_atoms": 0.89, "largest_shares": {"O219": 0.49, "O204": 0.31}}], "included_correction_for_periodic_images_eV": 0.06, "near_atoms_angstrom": {"Zn261": [0.01, 0.0, 0.25], "O184": [-1.12, 1.14, -1.15], "O258": [1.6, -1.06, -0.43], "O224": [0.96, 1.73, 0.69], "O204": [-1.82, -0.74, 0.93], "O219": [-1.07, -1.74, -0.99], "O225": [0.72, -1.16, 2.02], "O67": [-1.65, 2.19, 1.34], "Hf158": [1.46, -2.12, -2.13], "Hf166": [-2.47, -0.69, -2.16], "Hf150": [2.24, -2.33, 1.03], "Zn53": [-2.91, 0.56, 1.91], "Hf152": [0.07, 2.82, 2.14], "Hf157": [2.41, 2.59, -0.37], "Hf162": [-2.38, -2.63, 0.43], "Hf141": [-2.66, 2.35, -0.45], "O223": [1.6, -0.29, -3.21], "O107": [0.58, 1.15, 3.4]}}, "change of HSE06's formation energy in a cell of twice the area, eV": 0.03}, {"charge": "−2", "formation_energy_eV": {"HSE06": 12.5, "HISS": 13.98, "r²SCAN": 10.83}, "in_HSE06": {"net_spin_moment_mu_B": 0, "atoms": [{"atom": "Zn261", "bonds_angstrom": {"O258": 2.06, "O204": 2.062, "O224": 2.087, "O184": 2.104, "O225": 2.219}, "iao_charge": 1.53}], "new_bonds_angstrom": {"Zn49–O99": 2.15, "O184–Zn261": 2.1, "O204–Zn261": 2.06, "O224–Zn261": 2.09, "O225–Zn261": 2.22, "O258–Zn261": 2.06}, "largest_move_of_a_host_atom_angstrom": {"within 5 Å": 0.33, "beyond": 0.49}, "included_correction_for_periodic_images_eV": 0.22, "near_atoms_angstrom": {"Zn261": [-0.08, -0.05, 0.3], "O184": [-1.1, 1.09, -1.15], "O258": [1.57, -1.05, -0.41], "O224": [0.97, 1.71, 0.69], "O204": [-1.87, -0.73, 1.08], "O219": [-1.01, -1.89, -1.14], "O225": [0.72, -1.17, 2.03], "O67": [-1.63, 2.21, 1.34], "Hf158": [1.31, -2.12, -2.09], "Hf166": [-2.37, -0.77, -2.17], "Hf150": [2.24, -2.32, 1.02], "Hf162": [-2.29, -2.54, 0.39], "Hf141": [-2.64, 2.31, -0.44], "Hf152": [0.1, 2.82, 2.13], "Hf157": [2.41, 2.58, -0.37], "O223": [1.56, -0.27, -3.2], "O107": [0.58, 1.15, 3.41]}}, "change of HSE06's formation energy in a cell of twice the area, eV": 0.08}], "to_add_to_HSE06's_formation_energies_eV": {"with Hf from amorphous HfO₂ that is in equilibrium with the element O": -10.39}, "charges_tried_and_not_held": {"r²SCAN": {"+4": "a hole lay in the stack's own filled states, wholly or in part", "+3": "a hole lay in the stack's own filled states, wholly or in part", "+2": "a hole lay in the stack's own filled states, wholly or in part", "+1": "a hole lay in the stack's own filled states, wholly or in part"}}, "agreement_of_the_functionals": {"formation_energies_of_one_sign": "3 of 3"}, "run_times": ["r²SCAN relaxation in our DFT code, 12 runs (260 atoms): 135 to 998 s each on 16 vCPUs (AMD EPYC, AMD EPYC 9755, Intel Xeon, Intel Xeon 6975P-C, Intel Xeon Platinum 8259CL).", "search of the defect's forms with the learned potential PET-MAD, 2 runs (260 atoms): 138 to 221 s each on 16 vCPUs (Intel Xeon).", "r²SCAN single point with a search for lower states in our DFT code, 2 runs (260 atoms): 209 to 269 s each on 32 vCPUs (AMD EPYC).", "r²SCAN rough single points on the proposed forms in our DFT code, 3 runs (260 atoms): 108 to 242 s each on 16 vCPUs (AMD EPYC, Intel Xeon 6975P-C).", "relaxations with a learned potential, and not DFT, 5 runs (260 atoms): 7 to 17 s each on one shared H100.", "r²SCAN relaxation in our DFT code, 8 runs (260 atoms): 16 to 47 s each on one H100.", "r²SCAN single point with a search for lower states in our DFT code, 2 runs (260 atoms): 18 to 28 s each on one H100.", "HSE06 relaxation in our DFT code (260 atoms): 35 s on one H200.", "HSE06 single point with a search for lower states in our DFT code (260 atoms): 1,199 s on 32 vCPUs (AMD EPYC).", "HSE06 relaxation in our DFT code, 3 runs (260 atoms): 573 to 1,419 s each on 32 vCPUs (Intel Xeon).", "HSE06 single point with a search for lower states in our DFT code, 4 runs (260 atoms): 62 to 68 s each on one H100.", "HISS single point with a search for lower states in our DFT code, 3 runs (260 atoms): 81 to 88 s each on one H100.", "HISS single point with a search for lower states in our DFT code (260 atoms): 1,479 s on 32 vCPUs (AMD EPYC).", "TASK single point with a search for lower states in our DFT code, 3 runs (260 atoms): 19 to 20 s each on one H100.", "TASK single point with a search for lower states in our DFT code (260 atoms): 177 s on 32 vCPUs (AMD EPYC).", "HSE06 relaxation in our DFT code, 4 runs (520 atoms): 41 to 170 s each on one H100."]}